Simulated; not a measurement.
{"formula": "NiPt2O2(AsO4)", "space_group": "C2/c", "property": "relaxed structure and formation energy", "method": {"name": "r²SCAN+U (U = 2.4 eV on Ni)", "program": "our DFT code", "known_error": "On oxides and halides with a U in our tests, it missed measured formation enthalpies by 0.03 eV per atom and volumes by 1% on average. Its competing phases and elements may have used any of our builds. Put on one zero, their energies agreed within 0.13 meV per atom in nine of ten, but about one magnetic run in fifty ended in another state."}, "notes": ["A learned potential took the relaxation's first steps, and DFT finished it. No distortion of lower symmetry was looked for, except any that an order of spins or orbitals brings, so the crystal may be unstable against one.", "The values with spin–orbit coupling rest on a further run, with no atom moved and the spins started along c. All the others leave it out. In our tests on six compounds, our DFT code and VASP differed by 0.01 eV per atom on average in the coupling's effect on the formation energy.", "The hull is built from a list of measured and predicted phases of these elements, in the same method. Most of those were relaxed by a learned potential and then loosely by DFT, which in a few left the potential's cell as it was.", "The energies of the metals with a U, and of O₂, F₂ and Cl₂, each have a shift that is fitted to measured formation enthalpies.", "A label such as O1 counts that element's sites, in the structure's order.", "Our list of phases has no other structure of this formula, so none was compared.", "r²SCAN+U can choose the wrong magnetic order, or give one to a crystal that really has none."], "caution": "Some of these results are doubtful; see the notes after them.", "structure": {"cell": {"a": 12.531, "b": 7.047, "c": 5.393, "beta": 106.29}, "sites": [["Ni", "4e", 0, 0.1059, 0.25], ["Pt", "8f", 0.2468, 0.3236, 0.2186], ["As", "4e", 0, 0.688, 0.25], ["O", "8f", 0.0845, 0.129, 0.6514], ["O", "8f", 0.0865, 0.2867, 0.1082], ["O", "8f", 0.2227, 0.4185, 0.5769]], "relaxed_in": "r²SCAN+U (U = 2.4 eV on Ni)", "before_relaxation": {"source": "a calculated one from the Alexandria database", "space_group": "C2/c", "cell": {"a": 12.713, "b": 7.103, "c": 5.484, "beta": 106.38}, "sites": [["Ni", "4e", 0, 0.1067, 0.25], ["Pt", "8f", 0.2474, 0.3236, 0.2193], ["As", "4e", 0, 0.684, 0.25], ["O", "8f", 0.084, 0.1298, 0.6504], ["O", "8f", 0.087, 0.2895, 0.1097], ["O", "8f", 0.2245, 0.4181, 0.5778]]}}, "values": {"formation_energy_eV_per_atom": -0.923, "energy_above_hull_meV_per_atom": 143, "band_gap_eV": 0.0, "states_at_fermi_level_per_eV_per_atom": 0.11, "unenhanced_sommerfeld_coefficient_mJ_per_K2_per_mol_of_atoms": 0.27, "density_g_per_cm3": 9.01, "volume_Å3_per_atom": 11.43, "magnetic_order": "antiferromagnetic", "kind_of_order_is_decided_in_this_method": true, "net_moment_μB_per_formula_unit": 0.0, "formation_energy_with_spin_orbit_eV_per_atom": -0.934, "band_gap_with_spin_orbit_eV": 0.0, "states_at_fermi_level_with_spin_orbit_per_eV_per_atom": 0.12, "dimensions_of_bonding": 3, "is_polar": false, "nearest_neighbours_Å": {"As–O": 1.84, "Pt–O": 1.95, "Ni–O": 1.96}, "neighbours": {"Ni": "6 O (2 at 1.96, 2 at 2.11 and 2 at 2.13 Å) [NiO₆ octahedron, angles 74 to 100°]", "Pt": "5 O at 1.95 to 2.14 Å and 1 Pt at 2.60 Å [PtO₅ square pyramid]", "As": "4 O (2 at 1.84 and 2 at 1.94 Å)", "O1": "1 As at 1.84 Å, 1 Pt at 2.06 Å and 2 Ni at 2.11 and 2.13 Å", "O2": "1 As at 1.94 Å, 1 Pt at 1.95 Å and 1 Ni at 1.96 Å", "O3": "3 Pt (1 at 1.96, 1 at 2.01 and 1 at 2.14 Å)"}, "shortest_distances_of_other_pairs_Å": {"Ni–Ni": 3.08, "Ni–Pt": 3.5}, "lowest_mixture_of_other_formulas": [{"formula": "Pt3O4", "space_group": "Pm-3n", "share_of_atoms": 0.438, "formation_energy_eV_per_atom": -0.66, "structure_is_from": "the Materials Project"}, {"formula": "Ni3(AsO4)2", "space_group": "Cmce", "share_of_atoms": 0.325, "formation_energy_eV_per_atom": -1.414, "structure_is_from": "the Materials Project"}, {"formula": "NiAs2O6", "space_group": "P-31m", "share_of_atoms": 0.225, "formation_energy_eV_per_atom": -1.414, "structure_is_from": "the Materials Project"}, {"formula": "Pt", "share_of_atoms": 0.013}], "energy_above_that_mixture_meV_per_atom": 143}, "notes_on_the_results": {"notes": ["The states at the Fermi level are averaged over about 0.1 eV. Its bands overlap so little that this average may be what gives it most of them, so they and the Sommerfeld coefficient are only rough.", "Through its 6 O, Ni shares edges with 2 Ni and 3 As, and corners with 6 Pt. Through its 5 O, Pt shares an edge with 1 Pt, and corners with 3 Ni, 4 Pt (Pt–O–Pt 126°) and 2 As. Through its 4 O, As shares edges with 3 Ni, and corners with 4 Pt.", "The formation energy is relative to Ni's fitted energy, fcc Pt, black As (not its usual form) and O₂'s fitted energy.", "Occupations of the d shells' natural orbitals, out of 1 for each spin, with U = 2.4 eV on Ni: Ni, majority 1.00 × 2, 0.99 × 2, 0.98 and minority 0.99 × 3, 0.16, 0.14.", "The electrons with a U may settle in several states, and this is the lowest that a search found in this cell.", "It has no gap, as the valence and conduction bands overlap, by at least 0.07 eV.", "With spin–orbit coupling it has no gap, as the valence and conduction bands overlap by at least 0.03 eV. Without it there is none, as they overlap by at least 0.07 eV. The two overlaps come from different k-points, so a change in them needn't all be the coupling's.", "The crystal comes out as a metal with its U, which suits insulators: a U favours moments, and an order of charges or orbitals that would open a gap can be missed."]}, "run_times": {"relaxation_and_ground_state": ["The learned potential PET-OMat, first guess at the structure, which DFT may not use (20 atoms): 9 s on 4 vCPUs (AMD EPYC).", "Our DFT code, r²SCAN+U single point, 5 runs (20 atoms): from 16 s (120 k-points, light settings) to 26 s (48 k-points, spin-polarised) on 4 vCPUs (AMD EPYC), summing to 1.9 min.", "Our DFT code, r²SCAN+U single point, 18 runs (spin-polarised): from 12 s (20 atoms, 120 k-points, light settings) to 2.3 min (80 atoms, 36 k-points, light settings) on 16 vCPUs (AMD EPYC), summing to 12 min.", "Our DFT code, r²SCAN+U search for the lowest filling of the orbitals, 2 runs (20 atoms, 12 k-points, spin-polarised, light settings): 26 to 91 s each on 4 vCPUs (AMD EPYC).", "Our DFT code, r²SCAN+U relaxation, 2 runs (20 atoms, spin-polarised): 45 s (189 k-points, 7 steps) and 2.0 min (392 k-points, 6 steps) on 16 vCPUs (AMD EPYC).", "Our DFT code, r²SCAN+U single point with band energies, 2 runs (20 atoms, 392 k-points, spin-polarised): 67 s (bands at 14 k-points) and 2.2 min (bands at 268 k-points) on 16 vCPUs (AMD EPYC).", "Our DFT code, r²SCAN+U single point with density of states (20 atoms, 96 k-points, 768-point k-mesh for the density of states, spin-polarised): 58 s on 16 vCPUs (AMD EPYC).", "Our DFT code, r²SCAN+U+SOC single point with density of states (20 atoms, 96 k-points, 768-point k-mesh for the density of states): 16 min on 16 vCPUs (AMD EPYC).", "Our DFT code, r²SCAN+U+SOC single point with band energies (20 atoms, 96 k-points, bands at 12 k-points): 5.2 min on 16 vCPUs (AMD EPYC).", "Together these used 11 vCPU-hours."]}}